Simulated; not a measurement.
{"formula": "NdSmO2Cl2", "space_group": "P4mm", "property": "Bader charges", "method": {"name": "r²SCAN, with Bader's analysis of the density", "program": "our DFT code", "known_error": "In our tests on ten compounds of lanthanides with 4f in the core, our DFT code's charge on the lanthanide was 0.03 to 0.08 e higher than VASP's, and no other element's differed by more."}, "notes": ["A Bader charge is not an oxidation state: in a salt it's usually smaller, and in an alloy it also counts how the atoms share the space.", "Our own script averages the atoms' charges, and gives any maximum of the density on a bond between two like atoms of a non-metal or metalloid to those atoms.", "The remaining notes are on the crystal's structure and ground state.", "Nd and Sm are calculated as trivalent, with their 4f electrons held in the core, so those moments and levels are left out. Their PAW files are pslibrary's, regenerated with an added f projector that was set by agreement with VASP.", "Sm's empty 4f level may really lie below the conduction band, and narrow the gap.", "The gap in r²SCAN is usually too narrow, unless a real 4f level lies inside it."], "structure": {"cell": {"a": 4.018, "c": 6.775}, "sites": [["Nd", "1a", 0, 0, 0], ["Sm", "1b", 0.5, 0.5, 0.3457], ["O", "2c", 0.5, 0, 0.1775], ["Cl", "1a", 0, 0, 0.5451], ["Cl", "1b", 0.5, 0.5, 0.8019]], "relaxed_in": "r²SCAN", "starting_structure": "a calculated one from the Open Quantum Materials Database"}, "values": {"mean_charges_e": {"Nd": 2.18, "Sm": 2.18, "O": -1.38, "Cl": -0.8}, "mean_basin_volumes_Å3": {"Nd": 16.9, "Sm": 16.1, "O": 12.5, "Cl": 25.6}}, "ground_state": {"method": "r²SCAN", "program": "our DFT code", "energy_above_hull_meV_per_atom": 2, "magnetic_order_without_4f_moments": "none"}, "run_times": {"this_property": ["Our DFT code, r²SCAN single point with Bader charges (6 atoms, 384 k-points): 7 s on 4 vCPUs (Intel Xeon)."]}}